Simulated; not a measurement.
{"formula": "YAu2Zn4", "space_group": "P4_2/mnm", "property": "orbital make-up of the electronic states", "method": {"name": "r²SCAN, with Löwdin's projections of the states", "program": "our DFT code", "known_error": "In our tests on 61 crystals, our DFT code and VASP agreed within 0.05 eV on a centre and 1 point on a share nine times in ten, but another choice of orbitals often changes a share by 10 to 60% of itself, and typically moves a centre by 0.1 eV, or by 0.3 for an early metal's d and 0.7 for a metal's p."}, "notes": ["Our DFT code projects the states on free atoms' orbitals, made orthogonal by Löwdin's method, and our own script averages over energy, so counts and shares are approximate.", "A shell's centre is the mean energy of the middle 80% of its filled states, over all its element's atoms, and its marks are the means around their 10% and 90% points. Its count includes its share of the bonds, so a formally empty shell has one too.", "In our tests against measurement (in arXiv:1505.05245 and arXiv:2007.11150), r²SCAN put the d states of Zn and Cd 1.6 to 3.2 eV too high.", "Energies are from the Fermi level, and states are counted down to −12 eV, or −17 for Y 4d and Zn 3d. A shell may have gaps between its marks, so its centre is a mean and needn't be a level. Weight in a distant band can pull a mark far out, and the centre too.", "Densities of states are of both spins, and are converged to about 5%, except beside narrow peaks and in dips. Those at the Fermi level are averaged over about 0.1 eV, so beside a steep edge they take in its tail.", "The d shell of Y is wide enough to take in part of the neighbours' states, so its weight in the filled states and at the Fermi level can be too high.", "These states are calculated without spin–orbit coupling, which would split Au 5d."], "caution": "Some of these results are doubtful; see the notes after them.", "structure": {"cell": {"a": 7.6, "c": 4.263}, "sites": [["Y", "2a", 0, 0, 0], ["Au", "4f", 0.2915, 0.2915, 0], ["Zn", "8i", 0.1455, 0.5971, 0]], "relaxed_in": "r²SCAN", "starting_structure": "a calculated one from the Alexandria database"}, "values": {"filled_shells": {"Y 4d": {"electrons_per_atom": 2.4, "centre_eV": -2.74, "lower_mark_eV": -6.9, "upper_mark_eV": -0.3}, "Au 5d": {"electrons_per_atom": 9.7, "centre_eV": -5.42, "lower_mark_eV": -7.2, "upper_mark_eV": -4.5}, "Zn 3d": {"electrons_per_atom": 10.0, "centre_eV": -7.75, "lower_mark_eV": -8.3, "upper_mark_eV": -6.9}}, "states_at_the_fermi_level_per_eV_per_atom": 0.32, "mean_states_per_eV_per_atom_in_ranges_from_the_fermi_level": {"−1.5 to 0 eV": 0.34, "−0.3 to 0 eV": 0.36, "0 to 0.3 eV": 0.37, "0 to 1.5 eV": 0.39}, "shares_at_the_fermi_level_percent": {"Y 4d": 37, "Au 5d": 5, "Zn 3d": 1, "the rest": 57}, "states_at_the_fermi_level_per_eV_per_atom_of_its_element": {"Y 4d": 0.82, "Au 5d": 0.05, "Zn 3d": 0.007}}, "ground_state": {"method": "r²SCAN", "program": "our DFT code", "energy_above_hull_meV_per_atom": 19, "magnetic_order": "none"}, "notes_on_the_results": {"notes": ["Within 1.5 eV of the Fermi level the density of states, per eV and atom and averaged over about 0.1 eV, is highest (0.53) at the upper end of that range. Within 1.5 eV of the Fermi level it is lowest (0.26) at +0.90 eV.", "The rest of the states lies in shells that aren't named, such as most elements' outer s, or in no orbital, as between the atoms. At the Fermi level it is so large that the named shells are a poor description. Most metals' empty p shells aren't projected on, so their neighbours' counts and shares take in part of that weight."]}, "run_times": {"this_property": ["Our DFT code, r²SCAN single point with density of states (14 atoms, 200 k-points, 1,296-point k-mesh for the density of states): 29 s on 16 vCPUs (AMD EPYC)."]}}